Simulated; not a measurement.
{"formula": "ZnGa2Te4", "space_group": "I-4", "property": "point defect", "of": {"defect": "interstitial Te"}, "method": {"name": "HSE06 supercell at one k-point, with the atoms held where r²SCAN+rVV10 left them after a search in PBEsol, and corrected for its size", "program": "VASP 6.6.1, with our DFT code for the band gap and the permittivities, and pydefect 0.10.1 for the correction"}, "notes": ["Charges from +4 to −2 were calculated, in a supercell of 56 atoms whose images lie 11.9 Å apart. There, at one mean-value k-point, away from Γ, VASP relaxed 23 defect structures with PBEsol, and then, with r²SCAN+rVV10, the best at each charge that the defect held. A relaxation stops, often at its first step in the second functional, once it is predicted to gain under 4 meV more in the first or 8 meV in the second, and that gain is counted. One that runs out of steps may have up to 50 meV left. The size correction (after Kumagai and Oba) uses a static permittivity of 11.4 to 11.9 by axis.", "Each charge's spin was chosen at a k-point that splits degenerate levels, and in PBEsol unless another came close there, so a higher one may be the true one. Only its likeliest places were calculated, so a lower one may have been missed. Only the nearest neighbours are listed, so longer bonds may be left out.", "The remaining notes are on the crystal's structure and ground state.", "The gap in r²SCAN+rVV10 is typically 20 to 30% too narrow, by our tests.", "With spin–orbit coupling a gap in r²SCAN+rVV10 is usually too narrow, so it needn't be nearer the real one than the gap without."], "caution": "Some of these results are doubtful; see the notes after them.", "structure": {"cell": {"a": 5.971, "c": 11.811}, "sites": [["Zn", "2a", 0, 0, 0], ["Ga", "2b", 0, 0, 0.5], ["Ga", "2c", 0, 0.5, 0.25], ["Te", "8g", 0.2327, 0.2645, 0.6335]], "relaxed_in": "r²SCAN+rVV10", "starting_structure": "a calculated one from the Materials Project"}, "values": {"host_band_gap_eV": 1.8, "stable_charges": [2, 0, -1], "transition_levels": [{"charges": "+2/0", "above_valence_band_eV": 0.3, "below_conduction_band_eV": 1.5}, {"charges": "0/-1", "above_valence_band_eV": 1.68, "below_conduction_band_eV": 0.12}]}, "ground_state": {"method": "r²SCAN+rVV10", "program": "our DFT code", "energy_above_hull_meV_per_atom": 0, "magnetic_order": "none"}, "notes_on_the_results": {"notes": ["VASP then ran HSE06 on five of the defect's structures and on the perfect cell, with the atoms held. Those are the states that were stable in r²SCAN or might become so, and the hybrid hasn't tested any other charge. The valence-band top is the perfect cell's highest level, moved by r²SCAN's step from its k-point to the true top, and the gap of 1.8 eV is HSE06's by our DFT code. These values leave out spin–orbit coupling, which narrows the ground state's gap by 0.27 eV.", "As the Fermi level rises through the gap, the defect's charge goes from +2 to 0, then −1. (+2/0) lies 0.30 eV above the valence-band top and 1.50 eV below the conduction-band bottom. It takes more than one electron at once (negative U), and there the charge +1 lies 0.11 eV higher. (0/−1) lies 1.68 eV above the valence-band top and 0.12 eV below the conduction-band bottom.", "Counting from the valence-band top, the study from r²SCAN+rVV10's energies, in the same gap, has (+2/0) at 0.26 eV; (0/−1) at 1.53 eV.", "At a charge of −1, with one unpaired electron and 40% of the atoms' spin on one Ga, it has 1 Ga at 2.58 Å and 2 Te at 2.83 to 3.00 Å, and one Ga atom has moved 1.2 Å away from it. At a charge of 0, it has 1 Ga at 2.49 Å and 1 Te at 2.79 Å, and one Te atom has moved 0.9 Å away from it. At a charge of +2, it has 3 Te at 2.85 to 2.91 Å, and 2 Te atoms have moved 0.7 Å away from it.", "That near the valence-band top, and at so high a charge, (+2/0) may not lie in the gap at all, given the error of the correction for the cell's size."], "on_the_method": {"known_error": "This sort of defect wasn't checked systematically, but donors' levels deeper than 0.1 eV were 0.3 eV from measured ones on average, and anion vacancies' 0.5 eV."}}, "run_times": {"this_property": ["Our DFT code, r²SCAN single point, 2 runs (7 atoms): 6 s (4×4×4 k-mesh) and 13 s (200 k-points) on 4 vCPUs.", "Our DFT code, r²SCAN single point with band energies, 2 runs (7 atoms, 4×4×4 k-mesh): 8 s (bands at 27 k-points) and 18 s (bands at 62 k-points) on 4 vCPUs.", "Our DFT code, HSE06 single point with band energies (7 atoms, 75 k-points, bands at 4 k-points): 1.8 min on 16 vCPUs (AMD EPYC).", "Our DFT code, r²SCAN single point with band energies (7 atoms, 5×5×5 k-mesh, bands at 4 k-points): 9 s on 4 vCPUs (AMD EPYC).", "Our DFT code, r²SCAN DFPT Γ-point phonons, permittivity and Born charges with their ground state (7 atoms, 75 k-points, 7×7×7 k-mesh for the density and further k-points of its own for the field's response): 65 s on 16 vCPUs (AMD EPYC).", "pydefect, finite-size charge corrections, 28 runs: 2 to 3 s each on 4 vCPUs, summing to 60 s.", "Its runs, timed or not, include those on the perfect crystal, and the semilocal search for the defect's structures."]}}